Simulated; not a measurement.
{"formula": "Pd6BiSb", "space_group": "P4/mmm", "property": "orbital make-up of the electronic states", "method": {"name": "r²SCAN, with Löwdin's projections of the states", "program": "our DFT code", "known_error": "In our tests on 61 crystals, our DFT code and VASP agreed within 0.05 eV on a centre and 1 point on a share nine times in ten, but another choice of orbitals often changes a share by 10 to 60% of itself, and typically moves a centre by 0.1 eV, or by 0.3 for an early metal's d and 0.7 for a metal's p."}, "notes": ["Our DFT code projects the states on free atoms' orbitals, made orthogonal by Löwdin's method, and our own script averages over energy, so counts and shares are approximate.", "A shell's centre is the mean energy of the middle 80% of its filled states, over all its element's atoms, and its marks are the means around their 10% and 90% points. Its count includes its share of the bonds, so a formally empty shell has one too.", "Energies are from the Fermi level, and states are counted down to −12 eV, or −17 for Bi 6s, Bi 6p, Sb 5s and Sb 5p. A shell may have gaps between its marks, so its centre is a mean and needn't be a level. Weight in a distant band can pull a mark far out, and the centre too.", "Densities of states are of both spins, and are converged to about 5%, except beside narrow peaks and in dips. Those at the Fermi level are averaged over about 0.1 eV, so beside a steep edge they take in its tail.", "The rest of the states lies in shells that aren't named, such as most elements' outer s, or in no orbital, as between the atoms. Most metals' empty p shells aren't projected on, so their neighbours' counts and shares take in part of that weight.", "These states are calculated without spin–orbit coupling, which would split Bi 6p and Sb 5p."], "structure": {"cell": {"a": 5.764, "c": 4.042}, "sites": [["Pd", "2e", 0, 0.5, 0.5], ["Pd", "4j", 0.2561, 0.2561, 0], ["Bi", "1b", 0, 0, 0.5], ["Sb", "1d", 0.5, 0.5, 0.5]], "relaxed_in": "r²SCAN", "starting_structure": "a calculated one from the Alexandria database"}, "values": {"filled_shells": {"Pd 4d": {"electrons_per_atom": 9.4, "centre_eV": -3.02, "lower_mark_eV": -5.0, "upper_mark_eV": -1.3}, "Bi 6s": {"electrons_per_atom": 1.7, "centre_eV": -11.53, "lower_mark_eV": -12.8, "upper_mark_eV": -2.9}, "Bi 6p": {"electrons_per_atom": 3.0, "centre_eV": -4.72, "lower_mark_eV": -6.4, "upper_mark_eV": -1.3}, "Sb 5s": {"electrons_per_atom": 1.6, "centre_eV": -10.18, "lower_mark_eV": -11.4, "upper_mark_eV": -2.1}, "Sb 5p": {"electrons_per_atom": 3.1, "centre_eV": -4.94, "lower_mark_eV": -6.5, "upper_mark_eV": -1.1}}, "states_at_the_fermi_level_per_eV_per_atom": 0.88, "mean_states_per_eV_per_atom_in_ranges_from_the_fermi_level": {"−1.5 to 0 eV": 0.6, "−0.3 to 0 eV": 0.54, "0 to 0.3 eV": 0.85, "0 to 1.5 eV": 0.46}, "shares_at_the_fermi_level_percent": {"Pd 4d": 58, "Sb 5p": 17, "Bi 6p": 13, "Bi 6s": 1, "Sb 5s": 1, "the rest": 10}, "states_at_the_fermi_level_per_eV_per_atom_of_its_element": {"Pd 4d": 0.68, "Bi 6s": 0.073, "Bi 6p": 0.94, "Sb 5s": 0.051, "Sb 5p": 1.19}}, "ground_state": {"method": "r²SCAN", "program": "our DFT code", "energy_above_hull_meV_per_atom": 55, "magnetic_order": "none"}, "notes_on_the_results": {"notes": ["Within 1.5 eV of the Fermi level the density of states, per eV and atom and averaged over about 0.1 eV, is highest (1.29) at the lower end of that range. Within 1.5 eV of the Fermi level it is lowest (0.20) at −0.50 eV."]}, "run_times": {"this_property": ["Our DFT code, r²SCAN single point with density of states (8 atoms, 324 k-points, 2,304-point k-mesh for the density of states): 10 s on 16 vCPUs (AMD EPYC)."]}}